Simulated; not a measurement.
{"formula": "InSb2O4Br", "space_group": "P4/mmm", "property": "relaxed structure and formation energy", "method": {"name": "r²SCAN", "program": "our DFT code", "known_error": "On oxides and halides in our tests, it missed measured formation enthalpies by 0.07 eV per atom and volumes by 1% on average. Its competing phases and elements may have used any of our builds. Put on one zero, their energies agreed within 0.13 meV per atom in nine of ten, but about one magnetic run in fifty ended in another state."}, "notes": ["A learned potential took the relaxation's first steps, and DFT finished it. No distortion of lower symmetry was looked for, except any that an order of spins or orbitals brings, so the crystal may be unstable against one.", "The values with spin–orbit coupling rest on a further run, with no atom moved. All the others leave it out. In our tests on six compounds, our DFT code and VASP differed by 0.01 eV per atom on average in the coupling's effect on the formation energy.", "The hull is built from a list of measured and predicted phases of these elements, in the same method. Most of those were relaxed by a learned potential and then loosely by DFT, which in a few left the potential's cell as it was.", "Our list of phases has no other structure of this formula, so none was compared.", "The gap of an oxide of Zn, Cd, In or tetravalent Sn in r²SCAN is often half the real one."], "structure": {"cell": {"a": 3.737, "c": 9.077}, "sites": [["In", "1a", 0, 0, 0], ["Sb", "2h", 0.5, 0.5, 0.2646], ["O", "4i", 0, 0.5, 0.1473], ["Br", "1b", 0, 0, 0.5]], "relaxed_in": "r²SCAN", "before_relaxation": {"source": "a calculated one, made by putting other elements into a structure from the Materials Project or the Crystallography Open Database and relaxing it with the learned potential PET-OMat", "space_group": "P4/mmm", "cell": {"a": 3.785, "c": 9.087}, "sites": [["In", "1a", 0, 0, 0], ["Sb", "2h", 0.5, 0.5, 0.2665], ["O", "4i", 0, 0.5, 0.1491], ["Br", "1b", 0, 0, 0.5]]}}, "values": {"formation_energy_eV_per_atom": -1.432, "energy_above_hull_meV_per_atom": 20, "cohesive_energy_eV_per_atom": 3.96, "band_gap_eV": 1.37, "gap_is_direct": false, "least_direct_gap_eV": 2.1, "density_g_per_cm3": 6.58, "volume_Å3_per_atom": 15.84, "magnetic_order": "none", "formation_energy_with_spin_orbit_eV_per_atom": -1.421, "band_gap_with_spin_orbit_eV": 1.33, "least_direct_gap_with_spin_orbit_eV": 2.05, "dimensions_of_bonding": 3, "is_polar": false, "nearest_neighbours_Å": {"Sb–O": 2.15, "In–O": 2.3, "Sb–Br": 3.4}, "neighbours": {"In": "8 O at 2.30 Å [InO₈ cube]", "Sb": "4 O at 2.15 Å and 4 Br at 3.40 Å", "O": "2 Sb at 2.15 Å and 2 In at 2.30 Å", "Br": "8 Sb at 3.40 Å"}, "shortest_distances_of_other_pairs_Å": {"In–Sb": 3.57, "In–In": 3.74, "Sb–Sb": 3.74}, "lowest_mixture_of_other_formulas": [{"formula": "Sb4O5Br2", "space_group": "P2_1/c", "share_of_atoms": 0.688, "formation_energy_eV_per_atom": -1.271, "structure_is_from": "the Materials Project"}, {"formula": "In2O3", "space_group": "Ia-3", "share_of_atoms": 0.312, "formation_energy_eV_per_atom": -1.851, "structure_is_from": "the Materials Project"}], "energy_above_that_mixture_meV_per_atom": 20}, "notes_on_the_results": {"notes": ["Through its 8 O, In shares edges with 4 In and 8 Sb. Through its 4 O and 4 Br, Sb shares faces with 5 Sb, edges with 4 In and 4 Sb, and corners with 8 Sb.", "The formation energy is relative to tetragonal In, rhombohedral Sb, O₂ molecules and solid Br₂.", "The relaxed crystal is itself among the listed phases, one from Alexandria.", "No moments survive from a start with parallel spins.", "The band gap is indirect, from R to Γ. The least direct gap lies at Γ."]}, "run_times": {"relaxation_and_ground_state": ["The learned potential PET-MAD, first guess at the structure, which DFT may not use (8 atoms): 10 s on 4 vCPUs (AMD EPYC).", "Our DFT code, r²SCAN single point, 2 runs (8 atoms): 6 s (64 k-points) and 8 s (72 k-points, spin-polarised) on 4 vCPUs (Intel Xeon).", "Our DFT code, r²SCAN relaxation, 2 runs (8 atoms): 9 s (72 k-points, 7 steps) and 12 s (294 k-points, 2 steps) on 4 vCPUs (Intel Xeon).", "Our DFT code, r²SCAN single point with band energies, 2 runs (8 atoms, 72 k-points): 6 s (bands at 14 k-points) and 9 s (bands at 64 k-points) on 4 vCPUs (Intel Xeon).", "Our DFT code, r²SCAN+SOC single point with band energies (8 atoms, 64 k-points, bands at 12 k-points): 12 s on 4 vCPUs (Intel Xeon).", "Together these used 4.8 vCPU-minutes."]}}